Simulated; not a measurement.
{"formula": "Rb2SrCr2O8", "space_group": "R-3m", "property": "large polarons", "method": {"name": "r²SCAN, by Fröhlich's model and Feynman's solution of it, from the band masses, the Born charges and the vibrations at Γ", "program": "dft", "known_error": "In our tests on six simple semiconductors and halides, the electrons' coupling lay within 20% of the value that follows from measurements in five (listed by Devreese, arXiv:cond-mat/0004497) and was half of it in CuCl (whose measured phonon we took from memory), and holes, edges of d or f bands and compounds of Pb, Bi or Po weren't tested."}, "notes": ["Masses are in electron masses, at the polar phonons' energy from each band edge, and α is the Fröhlich coupling. The model leaves out short-range forces, which can trap a carrier whatever its α.", "Here k is in the reciprocal vectors of the cell that is given.", "The remaining notes are on the crystal's structure and ground state.", "In a chromate or an alkali metal's vanadate, the gap in r²SCAN can be too wide, as four were by 15 to 23% in our tests."], "caution": "Some of these results are doubtful; see the notes after them.", "values": {"electron_frohlich_coupling": null, "electron_polaron_binding_meV": null, "electron_polaron_mass_m_e": null, "hole_frohlich_coupling": null, "hole_polaron_binding_meV": null, "hole_polaron_mass_m_e": null, "mean_longitudinal_polar_phonon_meV": null}, "structure": {"cell": {"a": 5.718, "c": 21.949}, "sites": [["Rb", "6c", 0, 0, 0.1984], ["Sr", "3a", 0, 0, 0], ["Cr", "6c", 0, 0, 0.3974], ["O", "6c", 0, 0, 0.3235], ["O", "18h", 0.1572, 0.8428, 0.5782]], "relaxed_in": "r²SCAN", "starting_structure": "a calculated one from the Materials Cloud three-dimensional crystals database, as copied in the data set Massive Atomic Diversity"}, "ground_state": {"method": "r²SCAN", "program": "dft", "energy_above_hull_meV_per_atom": 0, "magnetic_order": "none"}, "notes_on_the_results": {"notes": ["A vibration at Γ is imaginary, at 57i cm⁻¹, so the crystal would distort. That vibration's kinetic energy is 54% O and 42% Sr.", "ε∞ is 3.04. What follows is for the undistorted crystal, and leaves out any vibration that stays imaginary with the long wave's own field. By the others, 1/ε∞ − 1/ε₀, as a mean over directions, is 0.190. The longitudinal polar modes that screen most lie between 12 and 123 meV. One mean stands for them only roughly. Of all this, only ε∞ counts as a value.", "Electrons, at the zone-boundary point k = (0.5, 0, 0.5): the conductivity mass is 3.2, and α uses ⟨√m⟩² = 3.3. Summed over the polar modes, α is 7.43, and with a mean phonon of 34 meV the length √(ħ/2mω) is 5.9 Å. The polaron is bound by 295 meV, and its mass is 90. The polaron's binding and mass are unsure, since so strongly coupled a carrier may well trap itself and hop, which a large polaron's model doesn't describe. None of these numbers for the electrons counts as a value, since the crystal would distort.", "Holes, at Γ: the conductivity mass is 3.0, and α uses ⟨√m⟩² = 3.6. Summed over the polar modes, α is 7.62, and with a mean phonon of 34 meV the length √(ħ/2mω) is 5.6 Å. The polaron is bound by 307 meV, and its mass is 260. With the band's anisotropy, the coupling is taken to add to the polaron's mass as α = 9.54 would in a round band. By direction and band, the masses run from about 2.1 to 17 or more, so one mass stands for them only roughly. The polaron's binding and mass are unsure, since so strongly coupled a carrier may well trap itself and hop, which a large polaron's model doesn't describe. None of these numbers for the holes counts as a value, since the crystal would distort."]}, "run_times": {"this_property": ["r²SCAN DFPT Γ-point phonons, permittivity and Born charges with their ground state (13 atoms, 50 k-points, further k-points of its own for the field's response): 20 s on 16 vCPUs (AMD EPYC).", "r²SCAN single point with band energies (13 atoms, 50 k-points, bands at 98 k-points): 5 s on 16 vCPUs (AMD EPYC).", "r²SCAN single point with band energies (13 atoms, 50 k-points, bands at 56 k-points): 13 s on 4 vCPUs (AMD EPYC).", "Together these used 7.5 vCPU-minutes."]}}